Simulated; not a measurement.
{"material": "A free film of wurtzite (P6₃mc) ZnO with (0001) faces, 6 layers of cations thick, in a 2×2 cell, at its crystal's own lattice, with 1 × (OH⁻ added on the polarisation's positive face and H⁺ added on its negative one) in the cell", "series": ["A free film of a compound in the phase wurtzite (P6₃mc) with (0001) faces, 6 layers of cations thick, in a 2×2 cell, at its crystal's own lattice, with 1 × (OH⁻ added on the polarisation's positive face and H⁺ added on its negative one) in the cell. What changes is the compound.", "A free film of wurtzite (P6₃mc) ZnO with (0001) faces, 6 layers of cations thick, in a 2×2 cell, at its crystal's own lattice. What changes is what cancels the polarisation's bound charge.", "A free film of wurtzite (P6₃mc) ZnO with (0001) faces, 6 layers of cations thick, in a 2×2 cell, at its crystal's own lattice, with n × (OH⁻ added on the polarisation's positive face and H⁺ added on its negative one) in the cell. What changes is the number n."], "method": "Plane-wave PAW DFT in VASP 6.6.1, with static nuclei and a 600 eV cutoff, on a neutral periodic film of Zn24O25H2 with 14 Å of vacuum and a dipole correction. It was cut from the crystal's r²SCAN+rVV10 structure (indexed on a cell of 3.231, 3.231 and 5.200 Å at 90.0°, 90.0° and 120.0°), with a face of 6.461 × 6.461 Å at 60.0°. Energies are on a 3×3 k-mesh. There is no vibrational energy, substrate or electrode. The learned potential PET-MAD, with an electrostatic term of ours, relaxed 798 arrangements of a face on 1 cut of the crystal, with the inside held, and then 25 whole films. With its steps, r²SCAN+rVV10 relaxed 2 structures, and this is the lowest that keeps the phase. The others ended +0.01 eV from it. No larger cell was searched, and no other phase unless the film fell into it. Its cations were cut only as they can be in the face's smallest cell. Every atom was free, with no symmetry. The other functionals' values are single points on that structure and on its crystal's. By our own marks, a film keeps its phase if at most a twentieth of its middle layers' bonds break, as few are new, and as vectors they lie within 0.28 Å of the crystal's on average. A bond that moves by over 1.2 Å counts as broken.", "known_errors": ["We have no measured energy for this sort of ending.", "The crystals' ionisation energies in HSE06, one-shot or self-consistent, against 9 from photoemission on oxides and GaN: 7% off on average (our mark is 10%), and 3 are too large in size; the changes between them are 71% off (mark 50%), and 24 of 27 go the right way. This missed our marks.", "A search with twice the effort, from another seed, found a lower form, by over 0.02 J/m², in 3 of 34 films with an ending or moved ions that keep their phase. The largest gain was 0.09 J/m², or 8% of their mean surface energy.", "The records give the forms so found, but a film with no such start may have missed as much.", "With hydrogen on the faces, the levels depend on which of several nearly tied arrangements is lowest. In 33 of our first 94 watered films with several forms, those within 0.1 eV of each other differed by over 0.5 eV in the vacuum's step, and by up to 1.9 eV, or 30% of an ionisation energy.", "In PBEsol, Quantum ESPRESSO's energies for each area differ from VASP's by 1.1% on average, in 82 of our bare films.", "On average over the 27 of our bare ZnO films that had both, one-shot HSE06 differs from self-consistent HSE06 by 0.4% in the energy for each area, +0.32 eV (+5.0%) in the ionisation energy and +0.09 eV (+3.4%) in the gap."], "doubts": ["Some of these results are doubtful; see the notes after them."], "thickness_at_the_crystal's_density_nm": 1.56, "r²SCAN+rVV10_phase": "Of the 48 bonds that its middle has as cut, it has broken 0, and it has made 0 new. As vectors they lie 0.16 Å from the crystal's. The coordination there is 3.9. So it keeps its phase.", "energies": {"about": "The film's energy over that of its crystal and the gases, for the area of its two faces, so it's their mean. The cell takes up 1 H2O, as free molecules at 0 K.", "excess_energy_J_per_m2": {"r²SCAN+rVV10": 1.187, "r²SCAN": 1.052, "PBEsol": 0.94, "LDA": 0.953, "spread_as_percent_of_the_main_value": 21}, "the_compound's_usual_phase": "wurtzite (P6₃mc)", "the_film's_energy_over_that_phase's_crystal_and_the_gases_meV_per_cation": {"r²SCAN+rVV10": 223.1, "r²SCAN": 197.8, "PBEsol": 176.8, "LDA": 179.3}, "energy_of_the_change_from_the_bare_film_eV": {"for": "each pair of charges", "r²SCAN+rVV10": -3.634, "r²SCAN": -3.607, "PBEsol": -3.23, "LDA": -3.202, "methods_agree_on_the_sign": "yes"}}, "r²SCAN+rVV10_stress": {"about": "The film's stress beyond its crystal's, as the mean of its two faces. It's positive where a face would shrink, and x is along the cell's first axis.", "excess_stress_N_per_m": {"xx": -3.37, "yy": -3.38, "xy": 0.0}}, "r²SCAN+rVV10_polarisation": {"the_crystal's_bound_charge_by_formal_charges": "1.92 e on each face of the cell (85 μC/cm²), positive on the top", "opposite_charge_of_the_moved_ions_e": 1, "cations'_mean_shift_against_the_anions_along_x_y_and_the_normal_A": {"in_the_crystal": [0.0, 0.0, 0.624], "in_the_film's_middle": [0.0, 0.0, 0.472]}, "about_that_shift": "The film's is the crystal's, plus the mean change in each middle cation's offset from the centre of the 5 anions that are its nearest in the unstrained crystal.", "that_shift_in_the_middle_along_the_crystal's_as_percent_of_it": 76}, "levels_eV": {"the_top's_vacuum_over_the_bottom's": {"r²SCAN+rVV10": -3.75, "r²SCAN": -3.84, "PBEsol": -3.48, "LDA": -3.49}, "a_triplet's_energy_over_this_state_in_r²SCAN+rVV10": "about 1.8. "}, "r²SCAN+rVV10_structure": {"about": "Coordinations are Hoppe's effective ones, with their weighted bond lengths. An anion's charge is Bader's, with its hydrogens'. A face's anions are those down to 1.2 Å under its outer layer of cations.", "space_group_within_0.05_A": "Cm", "its_cut_leaves_two_like_faces": false, "the_crystal": {"coordination": 4.0, "bond_A": 1.969, "bader_charge_e": 1.27, "anions": ["8 O on 4 cations at 1.97 Å, -1.27 e"]}, "layers_of_cations_from_the_top": {"coordination": [3.5, 3.8, 3.9, 3.9, 3.9, 3.7], "bond_A": [1.959, 1.952, 1.949, 1.949, 1.949, 1.929], "bader_charge_e": [1.24, 1.26, 1.27, 1.27, 1.27, 1.29]}, "spacings_between_them_A": [2.52, 2.543, 2.551, 2.55, 2.559], "their_changes_from_the_crystal's_percent": [-3.1, -2.2, -1.9, -1.9, -1.6], "each_face's_anions_and_any_foreign_ones_inside": {"top": ["4 O on 4 cations at 1.98 Å, -1.26 e", "1 OH on 3 cations at 2.18 Å, -0.71 e"], "bottom": ["3 O on 3 cations at 1.88 Å, -1.23 e", "1 OH on 3 cations at 2.04 Å, -0.63 e"]}, "cell_A": [[6.461, 0.0, 0.0], [3.231, 5.596, 0.0], [0.0, 0.0, 30.7]], "fractional_positions": {"H": "0.0028 0.5033 0.7713; 0.8354 0.3361 0.2287", "O": "0.0031 0.5036 0.7399; 0.6700 0.1704 0.6904; 0.1696 0.6700 0.6757; 0.1692 0.1725 0.6753; 0.6720 0.6697 0.6753; 0.3361 0.8366 0.5967; 0.8313 0.8476 0.5952; 0.3471 0.3318 0.5952; 0.8307 0.3311 0.5951; 0.6700 0.6697 0.5135; 0.1692 0.1705 0.5135; 0.1689 0.6694 0.5125; 0.6690 0.1694 0.5104; 0.8365 0.3373 0.4304; 0.3365 0.8372 0.4296; 0.8354 0.8353 0.4287; 0.3346 0.3362 0.4287; 0.1697 0.6705 0.3472; 0.6713 0.1720 0.3462; 0.1651 0.1712 0.3458; 0.6703 0.6660 0.3458; 0.3345 0.3392 0.2662; 0.8386 0.8351 0.2662; 0.3344 0.8350 0.2651; 0.8358 0.3365 0.2602", "Zn": "0.3186 0.3462 0.6981; 0.8457 0.8190 0.6981; 0.8458 0.3462 0.6979; 0.3371 0.8376 0.6770; 0.6695 0.1700 0.6179; 0.1653 0.6657 0.6086; 0.1653 0.1788 0.6080; 0.6784 0.6657 0.6080; 0.3354 0.8359 0.5280; 0.3406 0.3351 0.5278; 0.8347 0.8411 0.5278; 0.8332 0.3336 0.5277; 0.6688 0.6715 0.4456; 0.1707 0.1696 0.4456; 0.1689 0.6696 0.4440; 0.6681 0.1689 0.4437; 0.8362 0.3371 0.3639; 0.3359 0.8367 0.3614; 0.8364 0.8355 0.3607; 0.3348 0.3371 0.3607; 0.6615 0.1621 0.2790; 0.1853 0.1610 0.2787; 0.6604 0.6860 0.2787; 0.1695 0.6701 0.2769"}}, "notes_on_the_results": {"doubts": ["The gap of the film is closed in r²SCAN+rVV10, so electrons may have moved between its faces or into empty states. Its k-mesh is then too coarse, so its energies and the vacuum's step are unsure, and no band edge is given.", "By formal charges, the crystal's polarisation and any moved ions leave over 11 μC/cm² on each face. So its energy and stress include those of the field and the changed polarisation throughout it, and aren't its faces' own.", "The bare film that its change counts from is only metastable, 0.14 J/m² over one that has left the phase, in r²SCAN+rVV10."]}, "run_times": ["a crystal's r²SCAN+rVV10 relaxation in VASP, with steps from PET-MAD, 4 runs (2 to 4 atoms): 198 to 322 s each on 8 vCPUs (AMD EPYC).", "a search of the faces with the learned potential PET-MAD, 5 runs (12 to 51 atoms): 180 to 314 s each on 16 vCPUs (AMD EPYC, Intel Xeon).", "a film's r²SCAN+rVV10 relaxation in VASP, with steps from PET-MAD, 4 runs (51 atoms): 1,455 to 2,908 s each on 32 vCPUs (AMD EPYC, Intel Xeon).", "relaxations with the learned potential PET-MAD, 2 runs (12 to 51 atoms): 27 to 30 s each on 8 vCPUs (AMD EPYC, Intel Xeon).", "a film's single points in VASP, in r²SCAN+rVV10, r²SCAN, PBEsol and the LDA, with Bader's charges by critic2 (51 atoms): 2,738 s on 32 vCPUs (AMD EPYC).", "a film's r²SCAN+rVV10 single point in VASP, as a triplet (51 atoms): 1,040 s on 32 vCPUs (AMD EPYC).", "a crystal's single points in VASP, in r²SCAN+rVV10, r²SCAN, PBEsol and the LDA, with Bader's charges by critic2 (16 atoms): 358 s on 16 vCPUs (Intel Xeon).", "a crystal's single points in VASP, in r²SCAN+rVV10, r²SCAN, PBEsol and the LDA, with Bader's charges by critic2, 2 runs (4 atoms): 164 to 258 s each on 8 vCPUs (AMD EPYC).", "a film's r²SCAN+rVV10 relaxation in VASP, with steps from PET-MAD, 10 runs (12 atoms): 324 to 2,549 s each on 8 vCPUs (AMD EPYC, Intel Xeon).", "a film's single points in VASP, in r²SCAN+rVV10, r²SCAN, PBEsol and the LDA, with Bader's charges by critic2 (12 atoms): 905 s on 8 vCPUs (AMD EPYC).", "a film's r²SCAN+rVV10 single point in VASP, as a triplet (12 atoms): 965 s on 8 vCPUs (AMD EPYC).", "a crystal's r²SCAN+rVV10 relaxation in VASP, with steps from PET-MAD (8 atoms): 727 s on 16 vCPUs (AMD EPYC).", "a molecule's r²SCAN+rVV10 relaxation in VASP, and its single points in the other functionals (3 atoms): 457 s on 16 vCPUs (AMD EPYC).", "a crystal's one-shot HSE06 single point in VASP, after one in r²SCAN+rVV10 (4 atoms): 370 s on 8 vCPUs (AMD EPYC).", "a crystal's one-shot HSE06 single point in VASP, after one in r²SCAN+rVV10 (16 atoms): 521 s on 16 vCPUs (AMD EPYC)."]}